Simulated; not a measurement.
{"formula": "Ti2Fe2Ir2InGa", "space_group": "P-4m2", "property": "Bader charges", "method": {"name": "r²SCAN, with Bader's analysis of the density", "program": "our DFT code", "known_error": "In our tests on over 100 crystals, our DFT code's and VASP's mean charges of an element differed by 0.01 e in the median, and by about 0.3 e at most, in perchlorates, where our DFT code's match a calculation with all the electrons."}, "notes": ["A Bader charge is not an oxidation state: in a salt it's usually smaller, and in an alloy it also counts how the atoms share the space.", "Our own script averages the atoms' charges, and gives any maximum of the density on a bond between two like atoms of a non-metal or metalloid to those atoms.", "Electrons between the atoms, as in an electride, count as an atom's unless the density has a maximum there.", "The values leave out spin–orbit coupling.", "The remaining notes are on the crystal's structure and ground state.", "r²SCAN puts the magnetic metals Cr, Fe and Co too low in energy beside many of their compounds, so one that has been made can seem unstable, most of all where that element is among its competing phases.", "r²SCAN can give a metal moments that are too large, or that the real one lacks, and can choose the wrong order."], "structure": {"cell": {"a": 4.373, "c": 6.115}, "sites": [["Ti", "1a", 0, 0, 0], ["Ti", "1c", 0.5, 0.5, 0.5], ["Fe", "2g", 0, 0.5, 0.262], ["Ir", "2g", 0, 0.5, 0.7324], ["In", "1b", 0.5, 0.5, 0], ["Ga", "1d", 0, 0, 0.5]], "relaxed_in": "r²SCAN", "starting_structure": "a calculated one from the Open Quantum Materials Database"}, "values": {"mean_charges_e": {"Ti": 1.43, "Fe": 0.0, "Ir": -1.73, "In": 0.27, "Ga": 0.34}, "mean_basin_volumes_Å3": {"Ti": 9.5, "Fe": 13.1, "Ir": 22.0, "In": 15.6, "Ga": 12.2}}, "ground_state": {"method": "r²SCAN", "program": "our DFT code", "energy_above_hull_meV_per_atom": 97, "magnetic_order": "antiferromagnetic"}, "run_times": {"this_property": ["Our DFT code, r²SCAN single point with Bader charges (8 atoms, 720 k-points, spin-polarised): 69 s on 16 vCPUs (AMD EPYC)."]}}